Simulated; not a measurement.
{"formula": "Ca2PtO4", "space_group": "Imma", "property": "band gap", "method": {"name": "HSE06, without phonons or spin–orbit coupling, but for the values that name the coupling", "program": "dft", "known_error": "We have no test on such crystals, and in our tests on nine compounds of Pd, Pt or Ir without moments, none an oxide, fluoride or chloride, HSE06 missed the measured gap by 0.3 eV on average, either way."}, "notes": ["If this gap lies between the filled and the empty d levels of Pt, excitations within that shell can absorb light far below it.", "HSE06's band edges were sought on its k-mesh, at points where the ground state's bands lie at or near their edges, and where its own levels pointed to a narrower gap. So a place that symmetry doesn't fix is usually taken from those bands, and is only rough.", "The change that spin–orbit coupling makes to the gap is from HSE06 made self-consistent with it.", "Coordinates of k are in the reciprocal axes of the conventional cell."], "caution": "The crystal's structure or ground state is in some doubt; see the notes after the results.", "values": {"band_gap_eV": 2.72, "gap_type": "indirect", "valence_top_at": "zone-boundary point k = (0, 0, 1)", "conduction_bottom_at": "near k = (0.4, 0.53, 0)", "least_direct_gap_eV": 2.88, "least_direct_gap_at": "zone-boundary point k = (0, 0, 1)", "band_gap_with_spin_orbit_eV": 2.77, "least_direct_gap_with_spin_orbit_eV": 2.89}, "structure": {"cell": {"a": 6.401, "b": 6.583, "c": 9.351}, "sites": [["Ca", "4a", 0, 0, 0], ["Ca", "4e", 0, 0.25, 0.6105], ["Pt", "4c", 0.25, 0.25, 0.25], ["O", "8h", 0, 0.0512, 0.2529], ["O", "8i", 0.24, 0.25, 0.0324]], "relaxed_in": "r²SCAN", "starting_structure": "a guess, made by putting other elements into another crystal's structure, and relaxing or resizing it with learned potentials"}, "ground_state": {"method": "r²SCAN", "program": "dft", "energy_above_hull_meV_per_atom": 94, "band_gap_eV": 1.39, "band_gap_with_spin_orbit_eV": 1.43, "magnetic_order": "none"}, "notes_on_the_results": {"notes": ["The remaining notes are on the crystal's structure and ground state.", "The crystal lies 94 meV per atom above another structure of this formula, one from OQMD in space group Pbam."]}, "run_times": {"this_property": ["HSE06 single point with band energies, 2 runs (14 atoms): 8 s (3×3×3 k-mesh, bands at 2 k-points) and 24 s (75 k-points, bands at 7 k-points) on 16 vCPUs (AMD EPYC).", "HSE06+SOC single point with band energies (14 atoms, 3×3×3 k-mesh, bands at 2 k-points): 67 s on 16 vCPUs (AMD EPYC).", "Together these used 26 vCPU-minutes."]}}